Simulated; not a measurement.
{"formula": "Cs3Tb2DyS6", "space_group": "C2/m", "property": "point defect", "of": {"defect": "S vacancy", "site": ["S", "4i", 0.2291, 0, 0.6835]}, "method": {"name": "r²SCAN+rVV10 supercell at one k-point, searched from several starting structures in PBEsol, corrected for its size, and set against HSE06's band edges", "program": "VASP 6.6.1, with our DFT code for the band edges and the permittivity, and pydefect 0.10.1 for the correction", "known_error": "Seven anion vacancies' levels were 0.6 eV from measured ones on average; formation energies were 0.5 eV off for Schottky and Frenkel pairs, nearly all in halides, and a like calculation of neutral oxygen vacancies was 0.8 eV off."}, "notes": ["The remaining notes are on the crystal's structure and ground state.", "Tb and Dy are calculated as trivalent, with their 4f electrons held in the core, so those moments and levels are left out. Their PAW files are pslibrary's, regenerated with an added f projector that was set by agreement with VASP.", "The gap in r²SCAN+rVV10 is usually too narrow, but the 4f levels that are left out, above all Pr's and Tb's, can really lie inside a wide gap, and make the real one narrower still."], "caution": "Some of these results are doubtful; see the notes after them.", "structure": {"cell": {"a": 7.043, "b": 12.2, "c": 8.36, "beta": 106.31}, "sites": [["Cs", "2a", 0, 0, 0], ["Cs", "4g", 0, 0.3331, 0], ["Tb", "4h", 0, 0.1666, 0.5], ["Dy", "2d", 0, 0.5, 0.5], ["S", "4i", 0.2291, 0, 0.6835], ["S", "8j", 0.2271, 0.334, 0.6833]], "relaxed_in": "r²SCAN+rVV10", "starting_structure": "a calculated one from the Alexandria database"}, "values": {"host_band_gap_eV": 2.99, "stable_charges": [2, 1, 0], "further_charges_may_be_stable": true, "transition_levels": [{"charges": "+2/+1", "above_valence_band_eV": 1.89, "below_conduction_band_eV": 1.1}, {"charges": "+1/0", "above_valence_band_eV": 2.93, "below_conduction_band_eV": 0.06}], "formation_energy_with_fermi_level_at_valence_band_top_eV": {"+2": -3.44, "+1": -1.55, "0": 1.38}, "formation_energy_with_fermi_level_in_mid_gap_eV": -0.44, "growth_for_these_energies": {"favours_the_defect": "most", "chemical_potentials_from_elements_at_0_K_eV": {"S": -4.02}, "in_equilibrium_with": ["elemental Cs", "solid CsTbS₂ from the Materials Project", "solid TbS from the Materials Project"]}, "opposite_growth": {"chemical_potentials_from_elements_at_0_K_eV": {"S": -0.08}, "in_equilibrium_with": ["solid CsTbS₂ from the Materials Project", "solid Cs₂S₅ from the Materials Project", "solid TbS₂ from the Materials Project"], "adds_to_formation_energy_eV": 3.94}, "unpaired_electrons": {"+2": 0, "+1": 1, "0": 0}, "capture_of_a_carrier": {"charge_before": 1, "captures": "hole", "zero_phonon_line_eV": 1.89, "relaxation_energy_eV": 0.68, "mean_phonon_energy_meV": 21, "huang_rhys_factor": 33.1, "classical_barrier_to_nonradiative_capture_eV": 0.54, "emission_peak_if_radiative_eV": 1.21, "emission_width_at_300_K_eV": 0.45}}, "ground_state": {"method": "r²SCAN+rVV10", "program": "our DFT code", "energy_above_hull_meV_per_atom": 3, "magnetic_order_without_4f_moments": "none"}, "notes_on_the_results": {"notes": ["Charges from +2 to 0 were calculated, in a supercell of 48 atoms whose images lie 11.7 Å apart. There, at one mean-value k-point, away from Γ, VASP relaxed six defect structures with PBEsol, and then, with r²SCAN+rVV10, the best at each charge that the defect held. A relaxation stops, often at its first step in the second functional, once it is predicted to gain under 4 meV more in the first or 8 meV in the second, and that gain is counted. One that runs out of steps may have up to 50 meV left. The size correction (after Kumagai and Oba) uses a static permittivity of 8.8 to 13.4 by axis. Of two sites it is on the one that is lowest at a charge of +2, by 0.00 eV in PBEsol. Its other charges were started only there, and on another site its levels may differ.", "Aligned by the mean electrostatic potential, HSE06's valence-band top lies 0.37 eV below r²SCAN+rVV10's, and its conduction-band bottom 0.22 eV above r²SCAN+rVV10's, whose gap is 2.40 eV with the supercell's settings. The 4f electrons of Tb and Dy are held in the core, so any band edge, level or trapping that they would bring is left out. Unless it is said below, a deep level stays put while those edges move, so its depth changes by that edge's shift.", "At a charge of +2, its nearest Dy (at first 2.76 Å away) moves about 0.3 Å outwards, and its 2 nearest Tb (at first 2.77 Å away) move about 0.3 Å outwards. At a charge of +1, with one unpaired electron and 71% of the atoms' spin on one Dy and two Tb, its nearest Dy (at first 2.76 Å away) moves about 0.15 Å outwards, and its 2 nearest Tb (at first 2.77 Å away) move about 0.1 Å outwards. At a charge of 0, its nearest Dy (at first 2.76 Å away) moves about 0.05 Å outwards, and its 2 nearest Tb (at first 2.77 Å away) move by under 0.05 Å on average.", "These energies put the crystal 3 meV per atom above its competing phases of other formulas, which is within the functional's error, so it is taken as level with them, which narrows the chemical potentials' range or fixes them.", "At a charge of +1 the defect can capture a hole from the valence-band top, which frees 1.89 eV. The atoms then move, by 4.5 amu^½ Å in mass-weighted distance, and give 0.68 eV to phonons, so the emission peaks at 1.21 eV. Of that relaxation, 0.21 eV is the correction for the cell's size, mostly for the ions' polarisation beyond it. The motion and its forces are only those within the cell. By the forces that set off that motion, the phonons' mean energy is 21 meV, and so the Huang–Rhys factor is 33. That makes the band 0.28 eV wide at half its height in the cold, and 0.45 eV at 300 K. The two states' parabolas cross 0.54 eV up, which is the classical barrier to capture without light. Any error in HSE06's gap passes into these energies. Stiff modes rule the phonons' mean energy, so the Huang–Rhys factor is a lower bound. In our tests in GaN, this method's emission peaks were 0.15 to 0.9 eV too low.", "No run was made at a negative charge, since the search stops where PBEsol shows no level of the defect's own for more electrons, so such a state isn't ruled out.", "With the Fermi level less than 1.72 eV above the valence-band top its energy is below zero, so it would form until it had pushed the Fermi level back.", "HSE06 often makes so wide a gap too narrow, by a few tenths of an eV or, in the widest, by over 2 eV, so levels may lie further from one edge or both than is given, and one just inside the true gap may be missed. The edges' error also passes into the formation energies of charged states, and of those with a shallow or localised carrier."]}, "run_times": {"this_property": ["Our DFT code, r²SCAN single point, 2 runs (12 atoms): 14 s (30 k-points) and 31 s (108 k-points) on 4 vCPUs (Intel Xeon).", "Our DFT code, r²SCAN single point with band energies, 2 runs (12 atoms, 30 k-points): 10 s (bands at 51 k-points) and 17 s (bands at 77 k-points) on 16 vCPUs (Intel Xeon).", "Our DFT code, r²SCAN single point with band energies, 2 runs (12 atoms): 23 s (4×4×4 k-mesh, bands at 4 k-points) and 28 s (30 k-points, bands at 36 k-points) on 4 vCPUs (Intel Xeon).", "Our DFT code, HSE06 single point with band energies (12 atoms, 30 k-points, bands at 3 k-points): 3.1 min on 16 vCPUs (Intel Xeon).", "Our DFT code, r²SCAN DFPT Γ-point phonons, permittivity and Born charges with their ground state (12 atoms, 48 k-points, 4×4×4 k-mesh for the field's response in a reduced basis, 288-point k-mesh for the sum of the electric susceptibility): 9.8 min on 16 vCPUs (Intel Xeon).", "pydefect, finite-size charge corrections, 8 runs: 2 to 3 s each on 4 vCPUs, summing to 19 s.", "Its runs, timed or not, include those on the perfect crystal, and any on an element, but not those behind its hull of competing phases."]}}